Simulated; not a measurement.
{"formula": "LaCo2Ge", "space_group": "P6_3/mmc", "property": "orbital make-up of the electronic states", "method": {"name": "r²SCAN, with Löwdin's projections of the states", "program": "our DFT code", "known_error": "In our tests on 61 crystals, our DFT code and VASP agreed within 0.05 eV on a centre and 1 point on a share nine times in ten, but another choice of orbitals often changes a share by 10 to 60% of itself, and typically moves a centre by 0.1 eV, or by 0.3 for an early metal's d and 0.7 for a metal's p."}, "notes": ["Our DFT code projects the states on free atoms' orbitals, made orthogonal by Löwdin's method, and our own script averages over energy, so counts and shares are approximate.", "A shell's centre is the mean energy of the middle 80% of its filled states, over all its element's atoms, and its marks are the means around their 10% and 90% points. Its count includes its share of the bonds, so a formally empty shell has one too.", "Energies are from the Fermi level, and states are counted down to −12 eV, or −17 for La 5d, Ge 4s and Ge 4p. A shell may have gaps between its marks, so its centre is a mean and needn't be a level. Weight in a distant band can pull a mark far out, and the centre too.", "Densities of states are of both spins, and are converged to about 5%, except beside narrow peaks and in dips. Those at the Fermi level are averaged over about 0.1 eV, so beside a steep edge they take in its tail.", "The rest of the states lies in shells that aren't named, such as most elements' outer s, or in no orbital, as between the atoms. Most metals' empty p shells aren't projected on, so their neighbours' counts and shares take in part of that weight.", "The d shell of La is wide enough to take in part of the neighbours' states, so its weight in the filled states and at the Fermi level can be too high.", "The f shell of La is empty in the free atom, so its count is mixed in from other states, and its weight in the filled states and at the Fermi level depends much on the projection.", "The remaining notes are on the crystal's structure and ground state.", "r²SCAN puts the magnetic metals Cr, Fe and Co too low in energy beside many of their compounds, so one that has been made can seem unstable, most of all where that element is among its competing phases.", "r²SCAN can give a metal moments that are too large, or that the real one lacks, and can choose the wrong order."], "structure": {"cell": {"a": 4.158, "c": 10.257}, "sites": [["La", "2c", "1/3", "2/3", 0.25], ["Co", "4f", "1/3", "2/3", 0.5206], ["Ge", "2a", 0, 0, 0]], "relaxed_in": "r²SCAN", "starting_structure": "a calculated one from the Alexandria database"}, "values": {"filled_shells": {"La 5d": {"electrons_per_atom": 2.2, "centre_eV": -2.3, "lower_mark_eV": -6.3, "upper_mark_eV": -0.3}, "La 4f": {"electrons_per_atom": 0.2, "centre_eV": -1.88, "lower_mark_eV": -4.2, "upper_mark_eV": -0.3}, "Co 3d": {"electrons_per_atom": 7.8, "centre_eV": -2.66, "lower_mark_eV": -4.4, "upper_mark_eV": -1.1}, "Ge 4s": {"electrons_per_atom": 1.4, "centre_eV": -9.74, "lower_mark_eV": -10.5, "upper_mark_eV": -6.4}, "Ge 4p": {"electrons_per_atom": 3.3, "centre_eV": -3.59, "lower_mark_eV": -5.8, "upper_mark_eV": -1.0}}, "states_at_the_fermi_level_per_eV_per_atom": 0.86, "mean_states_per_eV_per_atom_in_ranges_from_the_fermi_level": {"−1.5 to 0 eV": 0.72, "−0.3 to 0 eV": 0.68, "0 to 0.3 eV": 1.15, "0 to 1.5 eV": 1.05}, "shares_at_the_fermi_level_percent": {"Co 3d": 61, "La 5d": 24, "Ge 4p": 5, "La 4f": 3, "the rest": 6}, "states_at_the_fermi_level_per_eV_per_atom_of_its_element": {"La 5d": 0.82, "La 4f": 0.093, "Co 3d": 1.06, "Ge 4s": 0.013, "Ge 4p": 0.18}}, "ground_state": {"method": "r²SCAN", "program": "our DFT code", "energy_above_hull_meV_per_atom": 193, "magnetic_order": "ferromagnetic"}, "notes_on_the_results": {"notes": ["Within 1.5 eV of the Fermi level the density of states, per eV and atom and averaged over about 0.1 eV, is highest (1.42) at −1.45 eV. It stays above half of that from −2.88 to −1.23 eV, which reaches beyond those 1.5 eV. Within 1.5 eV of the Fermi level it is lowest (0.44) at −0.45 eV."]}, "run_times": {"this_property": ["Our DFT code, r²SCAN single point with density of states (8 atoms, 400 k-points, 2,268-point k-mesh for the density of states, spin-polarised): 48 s on 16 vCPUs (Intel Xeon)."]}}